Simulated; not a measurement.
{"formula": "Ag2Sn2Bi", "space_group": "P4/mbm", "property": "optical response and colour of a metal", "method": {"name": "r²SCAN", "program": "dft", "known_error": "In our tests on 21 metals, its reflectance near 633 nm missed the measured one by 4 percentage points in the median, but by 19 to 28 in copper, TiN and AuAl₂, and in an earlier test by 38 in VN."}, "notes": ["The spectrum is that of independent particles, without local fields or spin–orbit coupling. The free electrons' damping isn't calculated, but taken as 0.1 eV. The transitions between bands are smeared by 0.1 eV, and their lifetimes, which would smooth peaks and dips, are left out.", "A reflectance is a flat surface's at normal incidence, and the colour is that of its mirror reflection in daylight. They and ε are means over polarisations. The film is free-standing and has that mean ε, and the sunlight is AM1.5G. The sphere is far smaller than the wavelength, and a value for a range is a mean over photon energy.", "r²SCAN puts the filled d bands of Ag too high, so any transitions from them begin too low, in a true metal by some tenths of an eV.", "The lowest plasmon is taken as the first energy at which ε₁ rises through zero with an ε₂ under 2, or under 5 if that zero is sharp. The strongest peak of energy loss can lie far higher. Over 8 eV ε₁ often grazes zero, so the plasmon can be many eV wide, and another zero could have counted. Its energy hasn't been tested against measurement.", "The remaining notes are on the crystal's structure and ground state.", "r²SCAN puts grey tin, the reference for Sn, about 0.1 eV per atom too far below white tin, the metal (against the real difference in Mehl et al., arXiv:2010.07168). So a metal's formation energy can be about 0.1 eV too high for each Sn atom, as our fit to measured intermetallics also finds, with a wide scatter. That changes its energy above the hull only where elemental Sn is a competing phase."], "structure": {"cell": {"a": 8.278, "c": 3.503}, "sites": [["Ag", "4g", 0.1253, 0.6253, 0], ["Sn", "4h", 0.332, 0.832, 0.5], ["Bi", "2a", 0, 0, 0]], "relaxed_in": "r²SCAN", "starting_structure": "a calculated one from the Alexandria database"}, "values": {"unscreened_plasma_energy_of_free_electrons_eV": 5.8, "least_unscreened_plasma_energy_over_polarisations_eV": 5.55, "polarisation_of_plasmon_and_onset": "along c", "lowest_plasmon_eV": 11.03, "interband_onset_eV": null, "reflectance_percent": {"450 nm": 76, "550 nm": 79, "633 nm": 79, "650 nm": 80}, "permittivity_at_633_nm": {"ε1": -28, "ε2": 25}, "interband_ε2": {"0.5 eV": 157, "0.75 eV": 121, "1 eV": 74, "1.25 eV": 58, "1.5 eV": 43, "2 eV": 24, "3 eV": 11, "5 eV": 3.2}, "plasmonic_quality_−ε1/ε2_at_633_nm": 1.1, "colour_CIELAB": {"L*": 91, "a*": 0, "b*": 2, "C*": 2}, "sunlight_absorbed_by_an_opaque_piece_percent": 20, "daylight_through_a_10_nm_film_percent": 15, "width_of_hyperbolic_range_eV": 0.0, "absorption_of_a_small_sphere_in_water_um2_per_um3": {"400 to 700 nm": 8.5, "700 to 1350 nm": 1.9}, "mean_interband_ε2_from_800_to_2500_nm": 85}, "ground_state": {"method": "r²SCAN", "program": "dft", "energy_above_hull_meV_per_atom": 199, "magnetic_order": "none"}, "notes_on_the_results": {"notes": ["The free electrons' plasma energy is 5.80 eV (5.6 across c and 6.3 along c). The plasmon is given for light polarised along c, where the crystal conducts best. With the transitions between bands, the lowest plasmon lies at 11.03 eV, where that polarisation's ε₁ rises through zero and ε₂, with the free electrons' part, is 0.85.", "For light polarised along c, the ε₂ of the transitions between bands is already over 1 at 0.3 eV, the lowest energy that is looked at, so no onset is given. A clear window, in which it stays under 1 just above the plasmon, is looked for only where the plasmon lies under 5 eV.", "The absorption of a small sphere of it in water has no strong, clear peak between 0.5 and 5 eV, but rises to 142 μm² per μm³ by 5 eV. The sphere's plasmon needs ε₁ near −3.5 and a small ε₂."]}, "run_times": {"this_property": ["r²SCAN single point with independent-particle optics (10 atoms, 252 k-points, 63-point k-mesh for the optics, 151 bands, k·p interpolation between the k-points): 1.8 min on 4 vCPUs (Intel Xeon)."]}}